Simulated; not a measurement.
{"formula": "CsBeCrSe3", "space_group": "Cmcm", "property": "orbital make-up of the electronic states", "method": {"name": "r²SCAN+rVV10, with Löwdin's projections of the states", "program": "our DFT code", "known_error": "In our tests on 61 crystals, our DFT code and VASP agreed within 0.05 eV on a centre and 1 point on a share nine times in ten, but another choice of orbitals often changes a share by 10 to 60% of itself, and typically moves a centre by 0.1 eV, or by 0.3 for an early metal's d and 0.7 for a metal's p."}, "notes": ["Our DFT code projects the states on free atoms' orbitals, made orthogonal by Löwdin's method, and our own script averages over energy, so counts and shares are approximate.", "A shell's centre is the mean energy of the middle 80% of its filled states, over all its element's atoms, and its marks are the means around their 10% and 90% points. Its count includes its share of the bonds, so a formally empty shell has one too.", "Energies are from the valence-band top, and states are counted down to −17 eV. A shell may have gaps between its marks, so its centre is a mean and needn't be a level. Weight in a distant band can pull a mark far out, and the centre too.", "The shares of the highest filled and the lowest empty state are means over any states that are degenerate with them. Those within 0.3 eV can differ, since a flatter band nearby can outweigh that state.", "The rest of the states lies in shells that aren't named, such as most elements' outer s, or in no orbital, as between the atoms. Most metals' empty p shells aren't projected on, so their neighbours' counts and shares take in part of that weight.", "The empty d shell of Cs isn't projected on, so the other atoms' shares take in part of that weight.", "These states are calculated without spin–orbit coupling, which would split Cs 5p and Se 4p.", "The remaining notes are on the crystal's structure and ground state.", "Without a U, the gap in r²SCAN+rVV10 of a compound with moments on an open d shell can be several times too narrow.", "r²SCAN+rVV10 can choose the wrong magnetic order, or give one to a crystal that really has none."], "structure": {"cell": {"a": 3.757, "b": 15.751, "c": 9.883}, "sites": [["Cs", "4c", 0, 0.2575, 0.25], ["Be", "4c", 0, 0.5347, 0.25], ["Cr", "4a", 0, 0, 0], ["Se", "4c", 0, 0.9501, 0.25], ["Se", "8f", 0, 0.3952, 0.5561]], "relaxed_in": "r²SCAN+rVV10", "starting_structure": "a calculated one from the Open Quantum Materials Database"}, "values": {"filled_shells": {"Cs 5p": {"electrons_per_atom": 6.0, "centre_eV": -8.52, "lower_mark_eV": -9.1, "upper_mark_eV": -8.0}, "Cr 3d": {"electrons_per_atom": 4.7, "centre_eV": -2.02, "lower_mark_eV": -4.3, "upper_mark_eV": -0.8}, "Se 4p": {"electrons_per_atom": 4.7, "centre_eV": -2.45, "lower_mark_eV": -4.5, "upper_mark_eV": -0.7}}, "shares_within_0.3_eV_of_the_valence_band_top_percent": {"Se 4p": 90, "Cr 3d": 7, "the rest": 3}, "shares_within_0.3_eV_of_the_conduction_band_bottom_percent": {"Cr 3d": 64, "Se 4p": 25, "the rest": 10}, "shares_of_the_highest_filled_state_percent": {"Se 4p": 98, "the rest": 2}, "shares_of_the_lowest_empty_state_percent": {"Cr 3d": 71, "Se 4p": 19, "the rest": 10}}, "ground_state": {"method": "r²SCAN+rVV10", "program": "our DFT code", "energy_above_hull_meV_per_atom": 0, "magnetic_order": "antiferromagnetic"}, "notes_on_the_results": {"notes": ["The highest energy at which Cs 5p holds most of the states is −7.86 eV, and the next band begins 2.30 eV above that."]}, "run_times": {"this_property": ["Our DFT code, r²SCAN+rVV10 single point with density of states (12 atoms, 147 k-points, 1,350-point k-mesh for the density of states, spin-polarised): 2.0 min on 16 vCPUs (Intel Xeon)."]}}